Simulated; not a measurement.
{"formula": "YSF", "space_group": "P4/nmm", "property": "point defect", "of": {"defect": "Y vacancy"}, "method": {"name": "r²SCAN supercell at one k-point, searched from several starting structures in PBEsol, corrected for its size, and set against HSE06's band edges", "program": "VASP 6.6.1, with our DFT code for the band edges and the permittivity, and pydefect 0.10.1 for the correction", "known_error": "This sort of defect wasn't checked systematically, but donors' levels deeper than 0.1 eV were 0.4 eV from measured ones on average, and anion vacancies' 0.6 eV, and localised holes were up to 0.8 eV too deep; formation energies were 0.5 eV off for Schottky and Frenkel pairs, nearly all in halides, and a like calculation of neutral oxygen vacancies was 0.8 eV off."}, "notes": ["Charges from +1 to −3 were calculated, in a supercell of 48 atoms whose images lie 10.2 Å apart. There, at one mean-value k-point, away from Γ, VASP relaxed 27 defect structures with PBEsol, and then, with r²SCAN, the best at each charge that the defect held. A relaxation stops, often at its first step in the second functional, once it is predicted to gain under 4 meV more in the first or 8 meV in the second, and that gain is counted. One that runs out of steps may have up to 50 meV left. The size correction (after Kumagai and Oba) uses a static permittivity of 14.4 to 16.1 by axis.", "At a charge of −1 or above, the vacancy's holes can bond the anions around it in many ways. So further starting structures brought those anions together, or moved one towards the empty site. The most promising new structures, if any, were also relaxed in r²SCAN, and count where it finds them clearly lower. A still lower one isn't ruled out.", "The remaining notes are on the crystal's structure and ground state.", "The gap in r²SCAN is typically 20 to 30% too narrow, by our tests."], "caution": "Some of these results are doubtful; see the notes after them.", "structure": {"origin_choice": 2, "cell": {"a": 3.777, "c": 6.822}, "sites": [["Y", "2c", 0.25, 0.25, 0.227], ["S", "2c", 0.25, 0.25, 0.6457], ["F", "2a", 0.75, 0.25, 0]], "relaxed_in": "r²SCAN", "starting_structure": "a calculated one from the Materials Project"}, "values": {"host_band_gap_eV": 2.28, "stable_charges": [1, -1, -2, -3], "further_charges_may_be_stable": true, "transition_levels": [{"charges": "+1/-1", "above_valence_band_eV": 1.01, "below_conduction_band_eV": 1.27}, {"charges": "-1/-2", "above_valence_band_eV": 1.1, "below_conduction_band_eV": 1.18}, {"charges": "-2/-3", "above_valence_band_eV": 1.18, "below_conduction_band_eV": 1.1, "kind": "hole localised at the defect"}], "formation_energy_with_fermi_level_at_valence_band_top_eV": {"+1": 1.96, "-1": 3.98, "-2": 5.08, "-3": 6.26}, "formation_energy_with_fermi_level_in_mid_gap_eV": 2.8, "growth_for_these_energies": {"favours_the_defect": "most", "chemical_potentials_from_elements_at_0_K_eV": {"Y": -6.1}, "in_equilibrium_with": ["elemental S", "solid YF₃ from the Materials Project"]}, "opposite_growth": {"chemical_potentials_from_elements_at_0_K_eV": {"Y": -1.66}, "in_equilibrium_with": ["solid YF₃ from the Materials Project", "solid Y₅S₆ from Alexandria"], "adds_to_formation_energy_eV": 4.44}, "unpaired_electrons": {"+1": 0, "-1": 0, "-2": 1, "-3": 0}, "capture_of_a_carrier": {"charge_before": -2, "captures": "electron", "zero_phonon_line_eV": 1.1, "relaxation_energy_eV": 0.61, "mean_phonon_energy_meV": 34, "huang_rhys_factor": 17.8, "classical_barrier_to_nonradiative_capture_eV": 0.1, "emission_peak_if_radiative_eV": 0.49, "emission_width_at_300_K_eV": 0.45}}, "ground_state": {"method": "r²SCAN", "program": "our DFT code", "energy_above_hull_meV_per_atom": 0, "magnetic_order": "none"}, "notes_on_the_results": {"notes": ["Aligned by the mean electrostatic potential, HSE06's valence-band top lies 0.38 eV below r²SCAN's, and its conduction-band bottom 0.12 eV above r²SCAN's, whose gap is 1.78 eV with the supercell's settings. Unless it is said below, a deep level stays put while those edges move, so its depth changes by that edge's shift.", "The level (+1/−1) is where those two charges cross, but the charge 0 may be stable between them, since its hole might trap itself in so polar a crystal, and no distortion that would trap it was calculated. The charge of +1 may not be stable at all, since the state at a charge of 0 may lie lower. At the level (−2/−3) the hole is localised on a single S (one with 4 Y neighbours). Its energy is taken from the orbital that it empties, in the distorted cell with that orbital filled, since r²SCAN would spread it out, and moves with the valence-band top from r²SCAN to HSE06.", "At a charge of −3, its 4 nearest F (at first 2.44 Å away) move about 0.2 Å outwards, and its 5 nearest S (at first 2.81 to 2.86 Å away) move about 0.05 Å outwards. At a charge of −1, its 4 nearest F (at first 2.44 Å away) move about 0.15 Å outwards, and its 5 nearest S (at first 2.81 to 2.86 Å away) move by up to 0.1 Å outwards and 0.6 Å inwards, and two S have formed a bond of 2.07 Å. At a charge of +1, one S atom nearby moves 2.2 Å towards the site, and then has 2 S at 2.05 to 2.09 Å. At a charge of −2 the defect has the localised hole. 61% of its orbital is on one S. The S's 4 bonds to Y, of 2.76 Å, lengthen by 0.08 Å.", "At a charge of −2 the defect can capture an electron from the conduction-band bottom, which frees 1.10 eV. The atoms then move, by 1.6 amu^½ Å in mass-weighted distance, and give 0.61 eV to phonons, so the emission peaks at 0.49 eV. Of that relaxation, 0.30 eV is the correction for the cell's size, mostly for the ions' polarisation beyond it. The motion and its forces are only those within the cell. By the forces that set off that motion, the phonons' mean energy is 34 meV, and so the Huang–Rhys factor is 18. That makes the band 0.34 eV wide at half its height in the cold, and 0.45 eV at 300 K. The two states' parabolas cross 0.10 eV up, which is the classical barrier to capture without light. Any error in HSE06's gap passes into these energies. Stiff modes rule the phonons' mean energy, so the Huang–Rhys factor is a lower bound. In our tests in GaN, this method's emission peaks were 0.15 to 0.9 eV too low.", "These further numbers aren't settled. A state at a charge of 0 isn't counted, since this method can't put a further, loosely held hole on the same footing as the trapped first one. If it is counted, then by r²SCAN's own states, at +1, 0, −1, −2 and −3, without the trapped one, the metastable (0/−1) lies 0.52 eV above the valence-band top.", "F₂ is taken as no richer than at 1000 K and 1 bar, and all else is at 0 K. With the Fermi level less than 0.20 eV below the conduction-band bottom its energy is below zero, so it would form until it had pushed the Fermi level back.", "The size correction reaches 1.9 eV, so the energy at a charge of −3 is less sure. The charge −2 is stable by only 0.04 eV, which is within this method's error, so it may not be stable at all. Only the nearest neighbours are listed, so longer bonds may be left out.", "The remaining notes are on the crystal's structure and ground state.", "Only estimates put some other structures of this formula higher, so one may still be lower. They rest partly on a stored DFT result in our DFT code's r²SCAN, and partly on a structure that a learned potential relaxed, and DFT didn't."]}, "run_times": {"this_property": ["Our DFT code, r²SCAN single point (6 atoms, 100 k-points): 4 s on 4 vCPUs (AMD EPYC).", "Our DFT code, HSE06 single point (6 atoms, 108 k-points): 10 s on 16 vCPUs (AMD EPYC).", "Our DFT code, r²SCAN single point with band energies (6 atoms, 216 k-points, bands at 4 k-points): 6 s on 4 vCPUs (AMD EPYC).", "Our DFT code, r²SCAN DFPT Γ-point phonons, permittivity and Born charges with their ground state (6 atoms, 150 k-points, further k-points of its own for the field's response): 30 s on 4 vCPUs (AMD EPYC).", "pydefect, finite-size charge corrections, 37 runs: 2 to 4 s each on 4 vCPUs, summing to 84 s.", "Its runs, timed or not, include those on the perfect crystal, and any on an element, but not those behind its hull of competing phases."]}}